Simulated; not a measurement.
{"formula": "BaTlBi", "space_group": "P3m1", "property": "spin–orbit splittings at the band edges", "method": {"name": "r²SCAN with spin–orbit coupling", "program": "dft", "known_error": "In our tests on 11 semiconductors with no atom heavier than tellurium, r²SCAN's split-off energies were typically 5% under the measured ones (in Carrier and Wei, arXiv:cond-mat/0403409), while its gaps are usually too narrow, and its spin splittings have had only one test against measurement (Sakano et al., arXiv:1205.3005)."}, "notes": ["The bands, and so the gap, were made self-consistent with spin–orbit coupling, with no atom moved.", "Coordinates of k are in the reciprocal axes of the conventional cell.", "The remaining notes are on the crystal's structure and ground state.", "The ground state's two gaps alone don't show whether spin–orbit coupling has inverted the bands.", "Without spin–orbit coupling, the gap in r²SCAN+rVV10 of a compound of Pb, Bi or Po can be far wider than the real one, as it is in PbTe and Bi₂Te₃.", "With spin–orbit coupling a gap in r²SCAN+rVV10 is usually too narrow, unless the bands are inverted, so it needn't be nearer the real one than the gap without."], "caution": "Some of these results are doubtful; see the notes after them.", "structure": {"cell": {"a": 5.002, "c": 5.181}, "sites": [["Ba", "1a", 0, 0, 0], ["Tl", "1b", "1/3", "2/3", 0.3619], ["Bi", "1c", "2/3", "1/3", 0.6076]], "relaxed_in": "r²SCAN+rVV10", "starting_structure": "a calculated one from the Open Quantum Materials Database"}, "values": {"r²SCAN_gap_without_the_coupling_eV": 0.71, "r²SCAN_gap_with_the_coupling_eV": 0.19, "valence_top_at": "near k = (0.17, 0.04, 0.24)", "conduction_bottom_at": "near k = (0.08, 0.07, 0.49)", "valence_spin_splitting_meV": 380, "conduction_spin_splitting_meV": 470}, "ground_state": {"method": "r²SCAN+rVV10", "program": "dft", "energy_above_hull_meV_per_atom": 0, "magnetic_order": "none"}, "notes_on_the_results": {"notes": ["In so narrow a gap the coupling may have inverted the bands, which this calculation doesn't check.", "Without the coupling, neither edge is a threefold level that lies clear of the other bands, so no split-off energy is given.", "Spins at the valence edge: the band's two branches lie 384 meV apart. The edge is a valley away from the k-points at which time reversal makes them meet, so it has no linear coefficient. Of such points the band comes nearest to the edge at M, 212 meV lower, near which its branches part by 2αk, with α of 3.05 eV Å along [0 1 0], 0.53 roughly along [1 0 3], and next to nothing at right angles to both.", "Spins at the conduction edge: the band's two branches lie 468 meV apart. The edge lies 0.188 Å⁻¹ from A, where time reversal makes them meet, and 243 meV lower than the band there. The mean of the two branches is lower at the edge too, and without the coupling the edge already lies 0.23 Å⁻¹ from A. So it has been moved by something besides the splitting, and no linear coefficient describes it. Close to A the band's branches part by 2αk, with α of 2.48 eV Å across [0 0 1] and next to nothing along it, which doesn't count as the edge's."]}, "run_times": {"this_property": ["r²SCAN single point, 2 runs (3 atoms): 5 s (5×5×5 k-mesh) and 8 s (448 k-points) on 4 vCPUs (AMD EPYC).", "r²SCAN single point with band energies, 4 runs (3 atoms, 180 k-points): from 6 s (bands at 37 k-points) to 14 s (bands at 133 k-points) on 4 vCPUs, summing to 34 s.", "r²SCAN+SOC single point with band energies (3 atoms, 144 k-points, with a search for the band edges over many further k-points): 12 s on 16 vCPUs (AMD EPYC).", "Together these used 6.3 vCPU-minutes."]}}